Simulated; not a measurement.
{"formula": "K3TiCl7", "space_group": "Cm", "property": "effective masses", "method": {"name": "r²SCAN+rVV10 without spin–orbit coupling or phonons, as the bare bands' conductivity masses, averaged over each edge's carriers at 300 K", "program": "The DFT code and BoltzTraP2 26.3.1"}, "notes": ["A carrier's mass is the harmonic mean over directions.", "The distance to the next band is the least at one k-point, among the states within 0.1 eV of the edge.", "A density-of-states mass gives the effective density of states at 300 K, and can lie under the conductivity mass where a band isn't parabolic.", "Values are capped at 50 mₑ. A heavier mass is only rough, and the interpolation's noise can make it far too light.", "Coordinates of k are in the reciprocal axes of the conventional cell.", "The remaining notes are on the crystal's structure and ground state.", "The gap of a halide in r²SCAN+rVV10 is typically 25 to 35% too narrow, by our tests."], "caution": "Some of these results are doubtful; see the notes after them.", "values": {"electron_mass_mₑ": 11, "electron_masses_by_direction_mₑ": {"along b": 8.1, "at 11° from a": 9.4, "at 11° from the normal to the ab plane": 21}, "electron_density_of_states_mass_mₑ": 9.4, "effective_density_of_conduction_states_at_300_K_per_cm3": 7.3e+20, "conduction_bottom_at": "Γ", "distance_to_the_next_conduction_band_eV": 0.0, "hole_mass_mₑ": 5.1, "hole_masses_by_direction_mₑ": {"along [101]": 1.8, "at 4° from [10−1]": "over 50", "along b": "over 50"}, "hole_density_of_states_mass_mₑ": 14, "effective_density_of_valence_states_at_300_K_per_cm3": 1.4e+21, "valence_top_at": "near k = (0.26, 0.87, −0.27)", "distance_to_the_next_valence_band_eV": 0.08}, "structure": {"cell": {"a": 8.726, "b": 9.302, "c": 8.095, "beta": 108.19}, "sites": [["K", "2a", 0, 0, 0], ["K", "4b", 0.0712, 0.2698, 0.5487], ["Ti", "2a", 0.4858, 0, 0.0618], ["Cl", "2a", 0.3578, 0, 0.2882], ["Cl", "2a", 0.6092, 0, 0.8432], ["Cl", "2a", 0.8869, 0, 0.6052], ["Cl", "4b", 0.1582, 0.3203, 0.2099], ["Cl", "4b", 0.3046, 0.175, 0.9063]], "relaxed_in": "r²SCAN+rVV10", "starting_structure": "a calculated one from the Alexandria database"}, "ground_state": {"method": "r²SCAN+rVV10", "program": "dft", "energy_above_hull_meV_per_atom": 76, "magnetic_order": "none"}, "notes_on_the_results": {"notes": ["Holes, whose edge lies at a point near k = (0.26, 0.87, −0.27): 1.75 mₑ along [101], 110 at 4° from [10−1] and 200 along b, with a harmonic mean of 5.12. Their density-of-states mass, with all bands and valleys, is 14.4 mₑ. At the edge's own wavevector, the next band lies 0.32 eV lower. Among the states within 0.1 eV of the edge, that vertical distance falls to about 0.08 eV.", "The remaining notes are on the crystal's structure and ground state.", "The crystal's relaxation moved far from the starting structure."], "on_the_method": {"known_error": "We have no test on bands as narrow as its electrons' and holes', whose masses depend strongly on the functional, and whose real carriers often hop as small polarons."}}, "run_times": {"this_property": ["r²SCAN+rVV10 single point with band energies, 5 runs (11 atoms, 32 k-points): from 10 s (bands at 54 k-points) to 33 s (bands at 320 k-points) on 16 vCPUs (Intel Xeon), summing to 1.8 min.", "r²SCAN+rVV10 single point with band energies (11 atoms, 32 k-points, bands at 1 k-point): 11 s on 4 vCPUs (Intel Xeon).", "BoltzTraP2, band interpolation and Boltzmann transport (11 atoms, 7 bands, 557 irreducible k-points): 6 s on 4 vCPUs (AMD EPYC).", "Together these used 29 vCPU-minutes."]}}